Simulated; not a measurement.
{"formula": "Al8SbAs7", "space_group": "F-43m", "property": "a dopant's or impurity's charge states, levels and formation energy", "of": {"defect": "interstitial Ag"}, "series": ["Guests between the atoms in Al8SbAs7 (F-43m)", "Ag between the atoms in different crystals"], "results": {"r²SCAN": {"method": {"name": "r²SCAN supercell at one k-point, searched from several starting structures in PBEsol, corrected for its size, and set against HSE06's band edges, with the energies of the states that are stable or nearly so from a larger supercell of 128 atoms at four k-points", "program": "VASP 6.6.1 for the supercells and the alignment of the band edges, and our DFT code for the host's permittivities, gap in HSE06 and competing phases, with our own scripts for the search, the relaxations and the size correction", "known_error": "As it's run here, against 10 measured levels of interstitials (all in Si or Ge), this method was 0.08 eV off on average, or 7% of the gap (18% at worst), where guessing mid-gap is 27% off. Any that it didn't find in the gap (2) count as at its edge. That passed our mark. As it's run here, against 33 measured levels of 4d and 5d metals on a site (21 in Si or Ge), this method was 0.18 eV off on average, or 14% of the gap (35% at worst), and mostly too high, where guessing mid-gap is 26% off. Any that it didn't find in the gap (5) count as at its edge. That passed our mark. The tests of the method as it's run here weren't blind: the calculation, and our rules for which values count, were refined after results on those cases had been seen, though nothing was fitted to them. Formation energies were checked only for 8 interstitial 3d metals in Si, and were 0.43 eV (16%) from measured ones on average, and mostly too low.", "formation_energies": "They are VASP's, all lowered by 0.01 eV, which is our DFT code's difference from it on single points at a charge of +1, each with its own elements. That is because VASP's PAW files here are lighter."}, "values": {"host_band_gap_in_HSE06_eV": 1.65, "stable_charges": [1, 0], "transition_levels": [{"charges": "+1/0", "rests_on": "a hydrogen-like model with r²SCAN's band mass", "above_valence_band_eV": 1.62, "below_conduction_band_eV": 0.03, "kind": "shallow donor"}], "formation_energy_with_fermi_level_at_valence_band_top_eV": {"+2": 1.48, "+1": 0.87, "0": 2.48, "-1": 4.33}, "formation_energy_with_fermi_level_in_mid_gap_eV": 1.69, "growth_for_these_energies": {"favours_the_defect": "most", "chemical_potentials_from_elements_at_0_K_eV": {"Ag": 0.0}, "in_equilibrium_with": ["elemental Ag"]}}, "bader_charges": {"method": "Bader's partition of r²SCAN's density in our DFT code, on VASP's structures and spins, in units of e. They are usually much smaller than formal charges.", "by_the_cell's_charge": {"+1": {"guest": -0.09, "nearest_neighbours": [{"element": "Al", "count": 4, "mean_charge": 2.05, "in_the_perfect_crystal": 2.08}, {"element": "Sb", "count": 1, "mean_charge": -1.81, "in_the_perfect_crystal": -1.97}, {"element": "As", "count": 5, "mean_charge": -1.97, "in_the_perfect_crystal": -2.09}]}}}, "second_code": {"method": "Our DFT code repeated the stable states in r²SCAN as single points on VASP's structures and spins, with its own PAW files and its own energies of the elements. It then searched each for a lower electronic state, with the spin free and the atoms held. The structures, the band edges, any change in a larger supercell and any hydrogen-like estimate are taken from the first calculation, so those aren't checked.", "formation_energy_from_the_elements_in_mid_gap": {"VASP_eV": 1.7, "dft_eV": 1.69, "difference_as_percent": -0.4}, "search_by_charge": {"+1": "It found no state more than 0.05 eV lower."}}}, "HSE06": {"method": {"name": "HSE06 supercell at one k-point, with the atoms relaxed from where r²SCAN left them after a search in PBEsol, and corrected for its size, with r²SCAN's changes of energy in a larger supercell of 128 atoms at four k-points", "program": "Our DFT code, after the semilocal runs in VASP 6.6.1, with our own scripts for the search, the relaxations and the size correction", "known_error": "As it's run here, against 9 measured levels of interstitials (all in Si or Ge), this method was 0.13 eV off on average, or 12% of the gap (28% at worst), where guessing mid-gap is 26% off. Any that it didn't find in the gap (2) count as at its edge. That missed our pass mark, since it lacked over a fifth of the levels. It gave no value for 1 more. As it's run here, against 33 measured levels of 4d and 5d metals on a site (21 in Si or Ge), this method was 0.12 eV off on average, or 10% of the gap (32% at worst), and mostly too high, where guessing mid-gap is 26% off. Any that it didn't find in the gap (6) count as at its edge. That passed our mark. The tests of the method as it's run here weren't blind: the calculation, and our rules for which values count, were refined after results on those cases had been seen, though nothing was fitted to them."}, "values": {"host_band_gap_eV": 1.66, "stable_charges": [1, 0], "transition_levels": [{"charges": "+1/0", "rests_on": "a hydrogen-like model with r²SCAN's band mass", "above_valence_band_eV": 1.63, "below_conduction_band_eV": 0.03, "kind": "shallow donor"}]}}, "DD-RSH-CAM": {"method": {"name": "DD-RSH-CAM supercell at one k-point, with the atoms relaxed from where r²SCAN left them after a search in PBEsol, and corrected for its size, with r²SCAN's changes of energy in a larger supercell of 128 atoms at four k-points", "program": "Our DFT code, after the semilocal runs in VASP 6.6.1, with our own scripts for the search, the relaxations and the size correction", "known_error": "As it's run here, against 9 measured levels of interstitials (all in Si or Ge), this method was 0.23 eV off on average, or 20% of the gap (54% at worst), and mostly too high, where guessing mid-gap is 26% off. Any that it didn't find in the gap (2) count as at its edge. That missed our pass mark, since it lacked over a fifth of the levels. It gave no value for 1 more. As it's run here, against 31 measured levels of 4d and 5d metals on a site (21 in Si or Ge), this method was 0.17 eV off on average, or 13% of the gap (32% at worst), and mostly too high, where guessing mid-gap is 25% off. Any that it didn't find in the gap (6) count as at its edge. That passed our mark. It gave no value for 2 more. The tests of the method as it's run here weren't blind: the calculation, and our rules for which values count, were refined after results on those cases had been seen, though nothing was fitted to them."}, "values": {"host_band_gap_eV": 1.78, "stable_charges": [1, 0], "transition_levels": [{"charges": "+1/0", "above_valence_band_eV": 1.74, "below_conduction_band_eV": 0.05, "doubt": "One of its states may have a widely spread carrier, so it is less sure"}]}}}, "agreement": "The functionals r²SCAN, HSE06 and DD-RSH-CAM agree that this defect can turn positive (a donor level), and that it is stable at a charge of +1 and 0. A level counts here however deep it is, and needn't dope the crystal. The one level that can be compared is (+1/0): r²SCAN, HSE06 and DD-RSH-CAM put it 98%, 98% and 98% of the way up their gaps, and differ by under 1% of the gap. In r²SCAN and HSE06 it is taken as shallow, with a hydrogen-like model's depth. These results aren't independent: the hybrids start from r²SCAN's structures and spins, or from each other's, and try no other charge, and r²SCAN takes HSE06's band edges.", "formation_energy_from_the_elements_in_mid_gap": {"about": "The guest comes from its element at 0 K, and any atom that it replaces returns to its own, so no compound limits their chemical potentials. The Fermi level is in the middle of HSE06's gap, and each method has its own lowest charge there. The elements have r²SCAN's structures and magnetic orders in each method, but for weak moments and moves worth under 0.05 eV, and any change that r²SCAN found in a larger supercell is added in each. Unless it's noted otherwise, the r²SCAN and rev-vdW-DF2 values are VASP's, shifted by our DFT code's difference from it on single points in r²SCAN. The HSE06 value comes from the same code and supercells as its levels, with no dispersion forces. The rev-vdW-DF2 value comes from single points in VASP on r²SCAN's structures and spins, at each charge within 0.5 eV of the lowest in r²SCAN. HSE06's and rev-vdW-DF2's formation energies haven't been checked against measurements.", "r²SCAN": {"program": "VASP, shifted towards our DFT code", "charge": 1, "energy_eV": 1.69}, "HSE06": {"program": "our DFT code", "charge": 1, "energy_eV": 1.61, "by_charge_with_fermi_level_at_valence_band_top_eV": {"+1": 0.78}}, "rev-vdW-DF2": {"program": "VASP, shifted towards our DFT code", "charge": 1, "energy_eV": 1.64}, "agreement": {"on_the_sign": "they agree", "spread_eV": 0.08, "spread_as_percent_of_the_mean_size": 5}}, "explaining_quantities": {"about": "These are for the first supercell, and the charges that came out stable, except those whose energy is only an estimate. Each functional relaxes from the last one's structure, and stops once it's predicted to gain under 8 meV more (16 in r²SCAN, after its first step), so distances may be a few hundredths of an Å off its own minimum, or still the last one's. One k-point can split bonds that should be equal, by as much as 6% for a soft centre in a narrow gap, and so a splitting of that size doesn't show a real distortion. A guest's move off its site may be false too. Orbitals are Kohn–Sham ones at the supercell's one k-point, which misses the band edges, and count from that functional's own valence-band top with no correction for the cell's charge, so they aren't transition levels. The nearest atoms needn't all be bonded.", "host_band_edges_on_r²SCAN's_structure_with_the_mean_potentials_aligned": {"r²SCAN": {"valence_band_top_eV": 0.0, "conduction_band_bottom_eV": 1.37}, "HSE06": {"valence_band_top_eV": -0.25, "conduction_band_bottom_eV": 1.4}}, "host_static_permittivity_in_r²SCAN_principal_values": [10.5, 10.5, 10.5], "r²SCAN": {"moments_and_shares": "within VASP's atomic spheres", "by_charge": {"+1": {"nearest_atoms_Å": {"Al": [2.63, 2.63, 2.63, 2.65], "As": [2.88, 2.89, 2.92, 2.93, 2.93], "Sb": [2.92]}, "largest_move_of_a_host_atom_Å": 0.15, "the_cell's_moment_μB": 0, "highest_filled_orbital": {"eV": -0.19, "percent_on_the_guest": 3}, "lowest_empty_orbital": {"eV": 1.59, "percent_on_the_guest": 35}}}}, "HSE06": {"moments_and_shares": "Hirshfeld's and Voronoi's, in our DFT code", "by_charge": {"+1": {"nearest_atoms_Å": {"Al": [2.64, 2.64, 2.64, 2.66], "As": [2.88, 2.88, 2.92, 2.92, 2.92], "Sb": [2.9]}, "largest_move_of_a_host_atom_Å": 0.16, "the_cell's_moment_μB": 0, "highest_filled_orbital": {"eV": -0.21, "percent_on_the_guest": 2}, "lowest_empty_orbital": {"eV": 1.95, "percent_on_the_guest": 11}}}}, "DD-RSH-CAM": {"moments_and_shares": "Hirshfeld's and Voronoi's, in our DFT code", "by_charge": {"+1": {"nearest_atoms_Å": {"Al": [2.64, 2.65, 2.65, 2.66], "As": [2.88, 2.88, 2.92, 2.92, 2.92], "Sb": [2.91]}, "largest_move_of_a_host_atom_Å": 0.16, "the_cell's_moment_μB": 0, "highest_filled_orbital": {"eV": -0.22, "percent_on_the_guest": 1}, "lowest_empty_orbital": {"eV": 2.1, "percent_on_the_guest": 10}}, "0": {"nearest_atoms_Å": {"Al": [2.62, 2.62, 2.62, 2.63], "As": [2.9, 2.91, 2.91, 2.91, 2.91, 2.92]}, "largest_move_of_a_host_atom_Å": 0.13, "the_cell's_moment_μB": 1, "moment_on_the_guest_μB": 0.12, "highest_filled_orbital": {"eV": 1.42, "percent_on_the_guest": 12}, "lowest_empty_orbital": {"eV": 1.96, "percent_on_the_guest": 11}}}}}, "structure": {"host": {"relaxed_in": "r²SCAN", "relaxed_by": "our DFT code", "cell": {"a": 11.485}, "sites": [["Al", "16e", 0.13, 0.13, 0.13], ["Al", "16e", 0.6246, 0.6246, 0.6246], ["Sb", "4a", 0, 0, 0], ["As", "4b", 0.5, 0.5, 0.5], ["As", "24g", 0.5005, 0.25, 0.25]], "starting_structure": "an ordered model of a disordered alloy, made by putting other elements into a structure from the Materials Project or the Crystallography Open Database and relaxing it with the learned potential PET-OMat"}, "defect_in_r²SCAN": {"supercell_vectors_Å": [[0.0, 11.485, 0.0], [-11.485, 0.0, 0.0], [0.0, 0.0, 11.485]], "the_16_nearest_atoms_from_the_guest_by_charge_Å": {"+1": [["Al", -1.53, 1.48, 1.53], ["Al", 1.48, -1.53, 1.53], ["Al", 1.56, 1.55, -1.45], ["Al", -1.58, -1.58, -1.43], ["As", -0.02, 2.88, 0.01], ["As", 2.89, -0.02, 0.01], ["Sb", -0.01, -0.01, -2.92], ["As", -0.03, -0.03, 2.92], ["As", -0.02, -2.93, 0.02], ["As", -2.93, -0.02, 0.02], ["Al", 1.49, 4.24, 1.41], ["Al", 4.24, 1.49, 1.41], ["Al", -4.29, -1.54, 1.41], ["Al", -1.54, -4.29, 1.41], ["Al", -1.47, 4.3, -1.44], ["Al", 1.42, 1.42, 4.33]]}}}, "notes": {"on all the methods": ["Charges from +3 to −1 were calculated, in a supercell of 64 atoms whose images lie 11.5 Å apart. There, at one mean-value k-point, away from Γ, VASP relaxed 130 defect structures with PBEsol, and then, with r²SCAN, the best at each charge that the defect held. A relaxation stops, often at its first step in the second functional, once it is predicted to gain under 4 meV more in the first or 8 meV in the second (16 after its first step), and that gain is counted. One that runs out of steps may have up to 50 meV left. The size correction (after Kumagai and Oba) uses a static permittivity of 10.5. Of the structures in PBEsol, 84 began from random places, at charges of +2, +1, 0 and −1, and 24 of these came to no usable end. An earlier best structure at each such charge was also relaxed further in PBEsol, towards a tolerance of 0.2 meV. Where PBEsol left other forms near the best there, the lowest few were relaxed in r²SCAN too. Last, eight in PBEsol began from the best structure of a nearby charge. That stage found no clearly lower state that is counted.", "Only its likeliest places and some random ones were calculated, so a lower one may have been missed.", "A guest that takes a host atom's site, and leaves that atom between the others, can count as this defect too, but the search often misses such forms. The values aren't compared with those of the two as separate defects, which may cost less.", "Only the nearest neighbours are listed, so longer bonds may be left out.", "Every value leaves out spin–orbit coupling, which in r²SCAN narrows the host's gap by 0.13 eV (9%).", "The host was relaxed with its symmetry kept. On a coarser k-mesh that both codes took, VASP's gap with the supercell's PAW files differs from our DFT code's in HSE06 by +0.020 eV (+1.2%), and in DD-RSH-CAM by +0.085 eV (+4.8%). The conduction-band bottom is set by our DFT code's gap, so depths below it from VASP's cells would change by as much against VASP's own.", "DD-RSH-CAM's share of exact exchange comes from the electronic permittivity in r²SCAN, and wasn't made self-consistent. Fitted to the screening in the random-phase approximation on r²SCAN's bands, its inverse range is 1.18 Å⁻¹.", "The search can still miss a lower structure. In 91 settled defects of a random sample, twelve further random starting structures at each charge that they held lowered the least energy at some Fermi level by over 0.1 eV in 11, in r²SCAN's first supercell. The median of those falls was 0.4 eV (17% of the gap), and the largest 1.9 eV. Counting unstable charges too, 27 of 424 states fell by over 0.1 eV. This record's search had one more round than was tested there, and how often that still misses a structure wasn't measured.", "To scale any error here, 0.1 eV is 6% of this crystal's gap in HSE06. The tests and other runs of ours that the methods' notes cite mostly used earlier builds of the programs."], "on r²SCAN": ["Aligned by the mean electrostatic potential, HSE06's valence-band top lies 0.25 eV below r²SCAN's, and its conduction-band bottom 0.03 eV above r²SCAN's, whose gap is 1.37 eV with the supercell's settings. Unless it is said below, a deep level stays put while those edges move, so its depth changes by that edge's shift.", "With r²SCAN, VASP also relaxed the states that are stable or nearly so in a larger supercell, of 128 atoms whose images lie 16.2 Å apart, and corrected them likewise. That changed their energies by −0.01 eV at +1, +0.03 eV at 0 and +0.05 eV at −1. In that cell they and the perfect crystal were last relaxed with four k-points in place of one, which by itself changed their energies by up to 0.01 eV, except that a state with a trapped or a widely spread carrier kept one, and takes that change from a state without it. The results include those changes, while the structures are the first cell's. Any other charge takes the change of the nearest one that was repeated. Counting from the valence-band top, the first cell alone gave (+1/0) shallow, about 0.034 eV from the conduction-band bottom by a hydrogen-like model.", "The level (+1/0) is shallow: no deeper state of its electron was found by a search that began in PBEsol, and a hydrogen-like model with a calculated band mass of 0.28 free-electron masses binds it by roughly 0.034 eV. No negative state was found to be stable in the gap (though the crossing (+1/−1) lies only 0.08 eV inside the conduction band).", "At a charge of +1, it has 4 Al at 2.64 Å, 5 As at 2.88 to 2.93 Å and 1 Sb at 2.92 Å.", "At a charge of −1 it or the atoms near it can rearrange, but the best such structure that was found misses being stable by 0.20 eV where it comes nearest: it has 4 Al at 2.57 Å and 6 As at 2.92 to 2.97 Å.", "Where Ag has a partly filled d or f shell, its levels are less sure, since r²SCAN misplaces such a shell.", "With the Fermi level at the valence-band top, the formation energy is 2.20 eV at a charge of +3. By these runs that charge is never stable, and in a larger cell the defect may not keep it.", "At a charge of +2, where it isn't stable, the last carriers may be the band's own, which only so small a cell holds near the defect.", "The chemical potentials rest on energies at 0 K in r²SCAN, by our DFT code, of the elements, the host and any competing phases, each relaxed within its symmetry and searched for lower magnetic states in small cells. Those phases were picked from lists of known and predicted crystals by earlier calculations and learned potentials' estimates, so one may have been missed. Unmeasured cells that seem to be only the host with a little of the guest weren't counted."], "on HSE06": ["Our DFT code then relaxed the perfect cell and five of the defect's structures in HSE06, on the same lattice. The perfect cell's atoms moved by up to 0.01 Å, which gained 0.00 eV, and the defect's structures were given the same moves beforehand. The valence-band top and the gap of 1.66 eV are HSE06's by our DFT code for the crystal's own cell, whose atoms were relaxed likewise, but on a k-mesh and with its symmetry kept. That widened the gap by 0.01 eV.", "At each structure's end our DFT code searched for a lower electronic state, with the net spin free. The atoms were held in that search, so it can miss a state that is lower only once they have moved. For the states that count it found none more than 0.03 eV lower.", "With r²SCAN, VASP also relaxed the states that are stable or nearly so in a larger supercell, of 128 atoms whose images lie 16.2 Å apart, and corrected them likewise. That changed their energies by −0.01 eV at +1, +0.03 eV at 0 and +0.05 eV at −1. In that cell they and the perfect crystal were last relaxed with four k-points in place of one, which by itself changed their energies by up to 0.01 eV, except that a state with a trapped or a widely spread carrier kept one, and takes that change from a state without it. HSE06 wasn't run in that cell, and its energies at those charges are given the same changes. Any other charge takes the change of the nearest one that was repeated.", "As the Fermi level rises through the gap, the defect's charge goes from +1 to 0. (+1/0) is shallow: no deeper state of its electron was found, and a hydrogen-like model with a calculated band mass of 0.28 free-electron masses binds it by roughly 0.034 eV. No negative state was found to be stable in the gap (though the crossing (+1/−1) lies only 0.08 eV inside the conduction band).", "Counting from the valence-band top, the study from r²SCAN's energies, in HSE06's gap of 1.65 eV on r²SCAN's structure, has (+1/0) shallow, about 0.034 eV from the conduction-band bottom by a hydrogen-like model.", "At a charge of +1, it has 4 Al at 2.65 Å, 5 As at 2.88 to 2.92 Å and 1 Sb at 2.90 Å.", "At a charge of −1 it can rearrange, but the best such structure that was found misses being stable by 0.19 eV where it comes nearest: it has 4 Al at 2.58 Å and 6 As at 2.91 to 2.96 Å.", "In HSE06 some of the charge is in a band at a charge of +3 and +2, so those are left out.", "The defect's own relaxation in HSE06 gained 0.02 eV at +1, 0.02 eV at 0 and 0.02 eV at −1.", "Where Ag has a partly filled d or f shell, its levels are less sure, since its starting structures and spins come from semilocal functionals, and a hybrid too can misplace such a shell.", "A shallow level's depth isn't the hybrid's own, since the model takes the mass and permittivity that the study in r²SCAN used."], "on DD-RSH-CAM": ["Our DFT code then relaxed the perfect cell and five of the defect's structures in DD-RSH-CAM, on the same lattice. The perfect cell's atoms moved by up to 0.01 Å, which gained 0.00 eV, and the defect's structures were given the same moves beforehand. The valence-band top and the gap of 1.78 eV are DD-RSH-CAM's by our DFT code for the crystal's own cell, whose atoms were relaxed likewise, but on a k-mesh and with its symmetry kept. That hardly changed the gap. DD-RSH-CAM's share of exact exchange falls from 100% at short range to 12% at long range, which is the inverse of the crystal's electronic permittivity, and is half way between at 0.4 Å.", "A carrier is widely spread in the hybrid. Such an electron's level is less sure, and for interstitial 3d metals in Si has come out too shallow.", "At each structure's end our DFT code searched for a lower electronic state, with the net spin free. The atoms were held in that search, so it can miss a state that is lower only once they have moved. For the states that count it found none more than 0.03 eV lower.", "With r²SCAN, VASP also relaxed the states that are stable or nearly so in a larger supercell, of 128 atoms whose images lie 16.2 Å apart, and corrected them likewise. That changed their energies by −0.01 eV at +1, +0.03 eV at 0 and +0.05 eV at −1. In that cell they and the perfect crystal were last relaxed with four k-points in place of one, which by itself changed their energies by up to 0.01 eV, except that a state with a trapped or a widely spread carrier kept one, and takes that change from a state without it. DD-RSH-CAM wasn't run in that cell, and its energies at those charges are given the same changes. Any other charge takes the change of the nearest one that was repeated.", "As the Fermi level rises through the gap, the defect's charge goes from +1 to 0. (+1/0) lies 1.74 eV above the valence-band top and 0.05 eV below the conduction-band bottom. No negative state was found to be stable in the gap (though the crossing (0/−1) lies only 0.08 eV inside the conduction band).", "Counting from the valence-band top, the study from r²SCAN's energies, in HSE06's gap of 1.7 eV, has (+1/0) shallow, about 0.034 eV from the conduction-band bottom by a hydrogen-like model.", "At a charge of +1, it has 4 Al at 2.65 Å, 5 As at 2.88 to 2.92 Å and 1 Sb at 2.91 Å. At a charge of 0, with one unpaired electron, it has 4 Al at 2.62 Å and 6 As at 2.91 Å.", "In DD-RSH-CAM some of the charge is in a band at a charge of +3 and +2, so those are left out.", "The defect's own relaxation in DD-RSH-CAM gained 0.02 eV at +1, 0.02 eV at 0 and 0.03 eV at −1. At a charge of 0 a carrier has a wide orbital, which in so small a cell gains up to 0.19 eV too much by exchange with itself, so it may be bound that much less.", "Where Ag has a partly filled d or f shell, its levels are less sure, since its starting structures and spins come from semilocal functionals, and a hybrid too can misplace such a shell."]}, "run_times": ["HSE06 single point, with a search for lower states, in our DFT code (64 atoms): 145 s on 8 vCPUs (AMD EPYC).", "HSE06 relaxation, with a search for lower states, in our DFT code, 6 runs (64 to 65 atoms): 131 to 852 s each on 8 vCPUs (Intel Xeon).", "HSE06 band edges of the host in our DFT code, 2 runs (16 atoms): 30 to 36 s each on 16 vCPUs (Intel Xeon).", "HSE06 relaxation of the host's own cell in our DFT code (16 atoms): 30 s on 8 vCPUs (AMD EPYC).", "DD-RSH-CAM single point, with a search for lower states, in our DFT code (64 atoms): 316 s on 8 vCPUs (Intel Xeon).", "DD-RSH-CAM relaxation, with a search for lower states, in our DFT code, 6 runs (64 to 65 atoms): 217 to 3,631 s each on 8 vCPUs (Intel Xeon).", "DD-RSH-CAM band edges of the host in our DFT code (16 atoms): 49 s on 16 vCPUs (Intel Xeon).", "DD-RSH-CAM relaxation of the host's own cell in our DFT code (16 atoms): 45 s on 8 vCPUs (AMD EPYC).", "HSE06 single point of a reference in our DFT code (1 atoms): 9 s on 8 vCPUs (AMD EPYC).", "r²SCAN single point, with a search for lower states, in our DFT code, 2 runs (64 to 65 atoms): 67 to 105 s each on 8 vCPUs (Intel Xeon).", "r²SCAN single point of a reference in our DFT code (1 atoms): 5 s on 8 vCPUs (AMD EPYC)."]}